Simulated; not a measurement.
{"material": "amorphous Ti₀.₇Ta₀.₃O₁.₅₆N₀.₃₉ on 4H-SiC", "family": "amorphous insulators on GaN and silicon carbide", "design": {"channel": "4H-SiC", "host": "Ti", "guest": "Ta", "share": 0.3, "nitrogen": 0.2}, "what": "one periodic stack of amorphous Ti₀.₇Ta₀.₃O₁.₅₆N₀.₃₉ and 4H-SiC(0001), with two interfaces", "formula": "Ta10Ti23C120H24N14O62Si120", "method": "Quenched from the melt with the learned potential PET-MAD, and partly relaxed in r²SCAN with the channel's inner planes held. The barriers use this stack's line-up, HSE06 edges for the channel, and dielectric-dependent PBE0 edges for the vibrating glass. The channel is two mirrored halves, whose backs are capped with hydrogen and face each other across a gap.", "check_against_measurements": {"summary": "Barriers for holes were compared with 18 photoemission values from three groups, mostly of simple oxides on GaN. A change of insulator within one group's values was 0.63 eV off, against 1.03 eV for predicting no change, but among the metal oxides alone it was hardly better than predicting no change. Barriers for electrons failed the same check (1.6 eV off, no better than no change), and oxynitrides, the interface's own dipole and the other properties are unchecked.", "properties": {"barrier for holes": {"bar": "missed, with an error in a change of 0.63 eV, where 0.5 was allowed and predicting no change gives 1.03", "least_change_taken_as_resolved": "0.65 eV"}}, "failed": {"barrier for electrons": "an error in a change of 1.63 eV, against a bar of 0.50 and 1.60 for predicting no change"}}, "known_limit": "Against 12 measured cases on GaN and SiC, ten of this method's conduction edges were within about 0.8 eV, as often high as low. MgO's was about 3 eV too low, and that of an oxide of Al and Ti 1.5 eV too high. So a change in the barrier for electrons between insulators was no better than predicting none.", "caveats": ["By our own rule, a cell is partly crystallised if its cations' strongest Bragg peak is over half a perfect crystal's. Glassy ones have 0.15 to 0.4 of it, and some lie between.", "The hybrid's gaps of these glasses can miss those of real films by about 2 eV either way. Silica's is 9.9 eV against a measured 8.9 (Afanas'ev and Stesmans, 2000), and MgO's barriers on GaN are 2.3 eV for holes and 0.1 for electrons, against a measured 1.2 and 2.8 (Supardan and colleagues, 2019)."], "quench_ps": 13.8, "partly_crystallised": false, "strongest_bragg_peak_of_the_cations": 0.352, "barriers_ev": {"electrons": -0.527, "holes": 1.147}, "r2scan_gap_at_one_k_point_ev": 1.691, "largest_force_left_ev_angstrom": 0.747, "structure_from_learned_potential": {"lattice_angstrom": [[9.228, 5.328, 0.0], [-9.228, 5.328, 0.0], [0.0, 0.0, 42.904]], "sites_fractional": [["Si", 0.998, 0.5026, 0.6391], ["Si", 0.1635, 0.8351, 0.6364], ["Si", 0.9964, 0.9994, 0.6365], ["Si", 0.1667, 0.331, 0.6401], ["Si", 0.3281, 0.6669, 0.6383], ["Si", 0.3311, 0.1677, 0.6391], ["Si", 0.4966, 0.5066, 0.6398], ["Si", 0.668, 0.8387, 0.6388], ["Si", 0.4954, 0.005, 0.639], ["Si", 0.6683, 0.3391, 0.6392], ["Si", 0.8332, 0.6682, 0.638], ["Si", 0.8324, 0.1663, 0.6391], ["C", 0.1638, 0.6674, 0.6235], ["C", 0.3306, 0.0026, 0.6231], ["C", 0.1655, 0.1668, 0.6239], ["C", 0.3292, 0.5005, 0.6241], ["C", 0.4973, 0.8356, 0.6254], ["C", 0.4989, 0.3374, 0.6258], ["C", 0.6657, 0.6693, 0.6247], ["C", 0.8322, 0.0025, 0.6226], ["C", 0.6661, 0.1697, 0.6251], ["C", 0.8333, 0.5019, 0.6234], ["C", 0.9972, 0.8339, 0.6226], ["C", 0.0004, 0.3352, 0.6258], ["Si", 0.166, 0.6663, 0.5797], ["Si", 0.333, 0.0008, 0.5797], ["Si", 0.1667, 0.1669, 0.58], ["Si", 0.3324, 0.4998, 0.5802], ["Si", 0.4995, 0.8338, 0.5806], ["Si", 0.4999, 0.3343, 0.5808], ["Si", 0.6664, 0.667, 0.5804], ["Si", 0.833, 0.0004, 0.5795], ["Si", 0.6667, 0.1672, 0.5805], ["Si", 0.8334, 0.5002, 0.5799], ["Si", 0.9993, 0.8333, 0.5793], ["Si", 0.0003, 0.3337, 0.5808], ["C", 0.1667, 0.5, 0.5655], ["C", 0.3333, 0.8333, 0.5655], ["C", 0.1667, 1.0, 0.5655], ["C", 0.3333, 0.3333, 0.5655], ["C", 0.5, 0.6667, 0.5655], ["C", 0.5, 0.1667, 0.5655], ["C", 0.6667, 0.5, 0.5655], ["C", 0.8333, 0.8333, 0.5655], ["C", 0.6667, 1.0, 0.5655], ["C", 0.8333, 0.3333, 0.5655], ["C", 0.0, 0.6667, 0.5655], ["C", 0.0, 0.1667, 0.5655], ["Si", 0.1667, 0.5, 0.5214], ["Si", 0.3333, 0.8333, 0.5214], ["Si", 0.1667, 1.0, 0.5214], ["Si", 0.3333, 0.3333, 0.5214], ["Si", 0.5, 0.6667, 0.5214], ["Si", 0.5, 0.1667, 0.5214], ["Si", 0.6667, 0.5, 0.5214], ["Si", 0.8333, 0.8333, 0.5214], ["Si", 0.6667, 1.0, 0.5214], ["Si", 0.8333, 0.3333, 0.5214], ["Si", 0.0, 0.6667, 0.5214], ["Si", 0.0, 0.1667, 0.5214], ["C", 0.1667, 0.6667, 0.5067], ["C", 0.3333, 0.0, 0.5067], ["C", 0.1667, 0.1667, 0.5067], ["C", 0.3333, 0.5, 0.5067], ["C", 0.5, 0.8333, 0.5067], ["C", 0.5, 0.3333, 0.5067], ["C", 0.6667, 0.6667, 0.5067], ["C", 0.8333, 0.0, 0.5067], ["C", 0.6667, 0.1667, 0.5067], ["C", 0.8333, 0.5, 0.5067], ["C", 0.0, 0.8333, 0.5067], ["C", 0.0, 0.3333, 0.5067], ["Si", 0.1667, 0.6667, 0.4627], ["Si", 0.3333, 0.0, 0.4627], ["Si", 0.1667, 0.1667, 0.4627], ["Si", 0.3333, 0.5, 0.4627], ["Si", 0.5, 0.8333, 0.4627], ["Si", 0.5, 0.3333, 0.4627], ["Si", 0.6667, 0.6667, 0.4627], ["Si", 0.8333, 0.0, 0.4627], ["Si", 0.6667, 0.1667, 0.4627], ["Si", 0.8333, 0.5, 0.4627], ["Si", 0.0, 0.8333, 0.4627], ["Si", 0.0, 0.3333, 0.4627], ["C", 1.0, 0.5, 0.4481], ["C", 0.1667, 0.8333, 0.4481], ["C", 0.0, 0.0, 0.4481], ["C", 0.1667, 0.3333, 0.4481], ["C", 0.3333, 0.6667, 0.4481], ["C", 0.3333, 0.1667, 0.4481], ["C", 0.5, 0.5, 0.4481], ["C", 0.6667, 0.8333, 0.4481], ["C", 0.5, 1.0, 0.4481], ["C", 0.6667, 0.3333, 0.4481], ["C", 0.8333, 0.6667, 0.4481], ["C", 0.8333, 0.1667, 0.4481], ["Si", 1.0, 0.5, 0.404], ["Si", 0.1667, 0.8333, 0.404], ["Si", 0.0, 0.0, 0.404], ["Si", 0.1667, 0.3333, 0.404], ["Si", 0.3333, 0.6667, 0.404], ["Si", 0.3333, 0.1667, 0.404], ["Si", 0.5, 0.5, 0.404], ["Si", 0.6667, 0.8333, 0.404], ["Si", 0.5, 1.0, 0.404], ["Si", 0.6667, 0.3333, 0.404], ["Si", 0.8333, 0.6667, 0.404], ["Si", 0.8333, 0.1667, 0.404], ["C", 0.1667, 0.6667, 0.3893], ["C", 0.3333, 0.0, 0.3893], ["C", 0.1667, 0.1667, 0.3893], ["C", 0.3333, 0.5, 0.3893], ["C", 0.5, 0.8333, 0.3893], ["C", 0.5, 0.3333, 0.3893], ["C", 0.6667, 0.6667, 0.3893], ["C", 0.8333, 0.0, 0.3893], ["C", 0.6667, 0.1667, 0.3893], ["C", 0.8333, 0.5, 0.3893], ["C", 0.0, 0.8333, 0.3893], ["C", 0.0, 0.3333, 0.3893], ["H", 0.1667, 0.6667, 0.3643], ["H", 0.3333, 0.0, 0.3643], ["H", 0.1667, 0.1667, 0.3643], ["H", 0.3333, 0.5, 0.3643], ["H", 0.5, 0.8333, 0.3643], ["H", 0.5, 0.3333, 0.3643], ["H", 0.6667, 0.6667, 0.3643], ["H", 0.8333, 0.0, 0.3643], ["H", 0.6667, 0.1667, 0.3643], ["H", 0.8333, 0.5, 0.3643], ["H", 0.0, 0.8333, 0.3643], ["H", 0.0, 0.3333, 0.3643], ["Si", 0.004, 0.5033, 0.0023], ["Si", 0.1671, 0.8337, 0.9983], ["Si", 0.0006, 0.001, 0.9982], ["Si", 0.1645, 0.3339, 0.0007], ["Si", 0.3349, 0.6691, 0.0013], ["Si", 0.3357, 0.1699, 0.9991], ["Si", 0.4913, 0.4996, 0.999], ["Si", 0.6669, 0.8372, 0.0009], ["Si", 0.5016, 0.9991, 0.9992], ["Si", 0.6673, 0.3366, 1.0], ["Si", 0.8302, 0.6717, 0.9979], ["Si", 0.8354, 0.1726, 0.9994], ["C", 0.1683, 0.6705, 0.0152], ["C", 0.3342, 0.0007, 0.0132], ["C", 0.1671, 0.167, 0.0141], ["C", 0.3293, 0.5005, 0.0155], ["C", 0.5012, 0.8354, 0.0155], ["C", 0.501, 0.3366, 0.014], ["C", 0.6631, 0.667, 0.0137], ["C", 0.8353, 0.004, 0.0139], ["C", 0.6662, 0.1686, 0.0139], ["C", 0.8341, 0.5046, 0.0135], ["C", 0.9999, 0.8342, 0.0132], ["C", 0.9999, 0.3352, 0.0158], ["Si", 0.167, 0.6677, 0.059], ["Si", 0.3333, 1.0, 0.058], ["Si", 0.1666, 0.1663, 0.0583], ["Si", 0.3326, 0.4999, 0.059], ["Si", 0.5003, 0.8338, 0.0591], ["Si", 0.5001, 0.3338, 0.0583], ["Si", 0.6659, 0.6665, 0.0582], ["Si", 0.8341, 0.0009, 0.0583], ["Si", 0.6664, 0.1668, 0.0583], ["Si", 0.8332, 0.5012, 0.0583], ["Si", 0.0001, 0.8335, 0.0579], ["Si", 0.0, 0.3334, 0.0592], ["C", 0.1667, 0.5, 0.0732], ["C", 0.3333, 0.8333, 0.0732], ["C", 0.1667, 1.0, 0.0732], ["C", 0.3333, 0.3333, 0.0732], ["C", 0.5, 0.6667, 0.0732], ["C", 0.5, 0.1667, 0.0732], ["C", 0.6667, 0.5, 0.0732], ["C", 0.8333, 0.8333, 0.0732], ["C", 0.6667, 1.0, 0.0732], ["C", 0.8333, 0.3333, 0.0732], ["C", 0.0, 0.6667, 0.0732], ["C", 0.0, 0.1667, 0.0732], ["Si", 0.1667, 0.5, 0.1174], ["Si", 0.3333, 0.8333, 0.1174], ["Si", 0.1667, 1.0, 0.1174], ["Si", 0.3333, 0.3333, 0.1174], ["Si", 0.5, 0.6667, 0.1174], ["Si", 0.5, 0.1667, 0.1174], ["Si", 0.6667, 0.5, 0.1174], ["Si", 0.8333, 0.8333, 0.1174], ["Si", 0.6667, 1.0, 0.1174], ["Si", 0.8333, 0.3333, 0.1174], ["Si", 0.0, 0.6667, 0.1174], ["Si", 0.0, 0.1667, 0.1174], ["C", 0.1667, 0.6667, 0.1321], ["C", 0.3333, 0.0, 0.1321], ["C", 0.1667, 0.1667, 0.1321], ["C", 0.3333, 0.5, 0.1321], ["C", 0.5, 0.8333, 0.1321], ["C", 0.5, 0.3333, 0.1321], ["C", 0.6667, 0.6667, 0.1321], ["C", 0.8333, 0.0, 0.1321], ["C", 0.6667, 0.1667, 0.1321], ["C", 0.8333, 0.5, 0.1321], ["C", 0.0, 0.8333, 0.1321], ["C", 0.0, 0.3333, 0.1321], ["Si", 0.1667, 0.6667, 0.1761], ["Si", 0.3333, 0.0, 0.1761], ["Si", 0.1667, 0.1667, 0.1761], ["Si", 0.3333, 0.5, 0.1761], ["Si", 0.5, 0.8333, 0.1761], ["Si", 0.5, 0.3333, 0.1761], ["Si", 0.6667, 0.6667, 0.1761], ["Si", 0.8333, 0.0, 0.1761], ["Si", 0.6667, 0.1667, 0.1761], ["Si", 0.8333, 0.5, 0.1761], ["Si", 0.0, 0.8333, 0.1761], ["Si", 0.0, 0.3333, 0.1761], ["C", 1.0, 0.5, 0.1906], ["C", 0.1667, 0.8333, 0.1906], ["C", 0.0, 0.0, 0.1906], ["C", 0.1667, 0.3333, 0.1906], ["C", 0.3333, 0.6667, 0.1906], ["C", 0.3333, 0.1667, 0.1906], ["C", 0.5, 0.5, 0.1906], ["C", 0.6667, 0.8333, 0.1906], ["C", 0.5, 1.0, 0.1906], ["C", 0.6667, 0.3333, 0.1906], ["C", 0.8333, 0.6667, 0.1906], ["C", 0.8333, 0.1667, 0.1906], ["Si", 1.0, 0.5, 0.2347], ["Si", 0.1667, 0.8333, 0.2347], ["Si", 0.0, 0.0, 0.2347], ["Si", 0.1667, 0.3333, 0.2347], ["Si", 0.3333, 0.6667, 0.2347], ["Si", 0.3333, 0.1667, 0.2347], ["Si", 0.5, 0.5, 0.2347], ["Si", 0.6667, 0.8333, 0.2347], ["Si", 0.5, 1.0, 0.2347], ["Si", 0.6667, 0.3333, 0.2347], ["Si", 0.8333, 0.6667, 0.2347], ["Si", 0.8333, 0.1667, 0.2347], ["C", 0.1667, 0.6667, 0.2494], ["C", 0.3333, 0.0, 0.2494], ["C", 0.1667, 0.1667, 0.2494], ["C", 0.3333, 0.5, 0.2494], ["C", 0.5, 0.8333, 0.2494], ["C", 0.5, 0.3333, 0.2494], ["C", 0.6667, 0.6667, 0.2494], ["C", 0.8333, 0.0, 0.2494], ["C", 0.6667, 0.1667, 0.2494], ["C", 0.8333, 0.5, 0.2494], ["C", 0.0, 0.8333, 0.2494], ["C", 0.0, 0.3333, 0.2494], ["H", 0.1667, 0.6667, 0.2744], ["H", 0.3333, 0.0, 0.2744], ["H", 0.1667, 0.1667, 0.2744], ["H", 0.3333, 0.5, 0.2744], ["H", 0.5, 0.8333, 0.2744], ["H", 0.5, 0.3333, 0.2744], ["H", 0.6667, 0.6667, 0.2744], ["H", 0.8333, 0.0, 0.2744], ["H", 0.6667, 0.1667, 0.2744], ["H", 0.8333, 0.5, 0.2744], ["H", 0.0, 0.8333, 0.2744], ["H", 0.0, 0.3333, 0.2744], ["O", 0.6372, 0.5486, 0.7371], ["Ti", 0.4034, 0.9592, 0.8809], ["O", 0.8365, 0.151, 0.6769], ["Ti", 0.3803, 0.5672, 0.7075], ["O", 0.1531, 0.0242, 0.8014], ["Ti", 0.2005, 0.2128, 0.7125], ["N", 0.243, 0.5081, 0.9067], ["O", 0.8416, 0.8274, 0.7221], ["N", 0.4726, 0.3951, 0.907], ["O", 0.5708, 0.1345, 0.856], ["O", 0.4781, 0.0224, 0.6761], ["O", 0.1793, 0.3183, 0.6781], ["Ti", 0.8108, 0.4363, 0.7817], ["O", 0.3118, 0.6171, 0.8003], ["O", 0.3293, 0.1655, 0.6776], ["N", 0.3728, 0.0869, 0.9048], ["Ti", 0.7752, 0.7969, 0.9314], ["Ti", 0.0022, 0.8473, 0.7039], ["N", 0.133, 0.3624, 0.8416], ["O", 0.7274, 0.9775, 0.7399], ["O", 0.1674, 0.8237, 0.9596], ["O", 0.7912, 0.3492, 0.8243], ["N", 0.852, 0.2011, 0.9598], ["O", 0.3728, 0.2268, 0.838], ["O", 0.2082, 0.5888, 0.7346], ["O", 0.4744, 0.0602, 0.7944], ["O", 0.859, 0.6208, 0.7845], ["O", 0.9478, 0.7724, 0.8417], ["Ta", 0.4732, 0.3988, 0.7638], ["O", 0.0406, 0.0587, 0.8507], ["O", 0.4822, 0.5299, 0.6771], ["N", 0.154, 0.783, 0.7895], ["O", 0.516, 0.7082, 0.7302], ["O", 0.3136, 0.3344, 0.791], ["Ta", 0.58, 0.3017, 0.8329], ["O", 0.8116, 0.4126, 0.7385], ["O", 0.8645, 0.8777, 0.7802], ["O", 0.457, 0.4869, 0.9621], ["O", 0.666, 0.8456, 0.9621], ["O", 0.8261, 0.1314, 0.8455], ["Ta", 0.2409, 0.5524, 0.8643], ["O", 0.8152, 0.686, 0.9598], ["O", 0.8474, 0.6685, 0.6761], ["O", 0.6482, 0.4716, 0.8544], ["N", 0.5876, 0.9661, 0.8989], ["O", 0.3071, 0.6585, 0.677], ["Ti", 0.1752, 0.6207, 0.7779], ["O", 0.795, 0.1737, 0.7808], ["Ti", 0.984, 0.8056, 0.799], ["Ti", 0.6748, 0.7246, 0.7516], ["Ti", 0.9796, 0.1396, 0.9326], ["O", 0.0068, 0.4572, 0.7889], ["O", 0.3939, 0.228, 0.7359], ["Ti", 0.1906, 0.6648, 0.9379], ["O", 0.5724, 0.8729, 0.7908], ["O", 0.7986, 0.7025, 0.8916], ["N", 0.162, 0.1898, 0.9132], ["Ta", 0.8737, 0.8942, 0.8653], ["O", 0.559, 0.6113, 0.7872], ["N", 0.8542, 0.9755, 0.9042], ["N", 0.012, 0.1344, 0.7298], ["O", 0.0143, 0.5069, 0.9635], ["Ta", 0.8528, 0.3574, 0.9358], ["O", 0.2791, 0.9249, 0.8489], ["O", 0.9512, 0.5546, 0.9123], ["O", 0.154, 0.327, 0.9625], ["O", 0.077, 0.8613, 0.9006], ["Ti", 0.9445, 0.2881, 0.8196], ["O", 0.6777, 0.3405, 0.9609], ["Ti", 0.2854, 0.9619, 0.8084], ["O", 0.3077, 0.8642, 0.7246], ["O", 0.9951, 0.5142, 0.678], ["Ti", 0.9031, 0.0651, 0.7656], ["Ta", 0.3876, 0.0598, 0.7114], ["O", 0.9859, 0.987, 0.6748], ["Ti", 0.1769, 0.6973, 0.7061], ["N", 0.0004, 0.9977, 0.9576], ["Ta", 0.1909, 0.219, 0.8256], ["Ti", 0.3032, 0.3924, 0.9306], ["Ti", 0.9877, 0.6859, 0.8816], ["Ta", 0.188, 0.0354, 0.9289], ["O", 0.6853, 0.2782, 0.9065], ["O", 0.0241, 0.1864, 0.7973], ["O", 0.4031, 0.7598, 0.8511], ["Ti", 0.8343, 0.5023, 0.7021], ["O", 0.5555, 0.1067, 0.7344], ["O", 0.6993, 0.8164, 0.8429], ["O", 0.4404, 0.5504, 0.853], ["O", 0.1696, 0.0064, 0.7202], ["O", 0.0069, 0.6868, 0.7221], ["Ta", 0.7269, 0.1398, 0.8816], ["Ti", 0.5718, 0.5587, 0.8833], ["O", 0.3162, 0.4042, 0.7314], ["O", 0.6904, 0.364, 0.6771], ["Ti", 0.6094, 0.0457, 0.7695], ["O", 0.6844, 0.8612, 0.6761], ["N", 0.338, 0.6816, 0.9612], ["Ti", 0.5013, 0.2543, 0.9279], ["O", 0.1552, 0.8308, 0.6743], ["N", 0.3427, 0.1711, 0.959], ["O", 0.3206, 0.7999, 0.9103], ["O", 0.1043, 0.6191, 0.8621], ["Ta", 0.5103, 0.7233, 0.8199], ["O", 0.5857, 0.71, 0.9132], ["Ti", 0.5064, 0.8404, 0.9347], ["O", 0.9144, 0.2698, 0.9035], ["O", 0.5118, 0.9832, 0.961], ["N", 0.5964, 0.354, 0.7885], ["Ti", 0.8267, 0.0046, 0.7018]]}, "structure_after_r2scan": {"lattice_angstrom": [[9.228, 5.328, 0.0], [-9.228, 5.328, 0.0], [0.0, 0.0, 42.904]], "sites_fractional": [["Si", 0.9985, 0.5006, 0.6393], ["Si", 0.1651, 0.8331, 0.6368], ["Si", 0.9978, 0.9982, 0.6368], ["Si", 0.168, 0.33, 0.6403], ["Si", 0.3289, 0.6646, 0.6385], ["Si", 0.3317, 0.1654, 0.6394], ["Si", 0.4977, 0.504, 0.6396], ["Si", 0.6683, 0.8362, 0.6388], ["Si", 0.4967, 0.003, 0.639], ["Si", 0.6689, 0.3372, 0.6394], ["Si", 0.834, 0.6662, 0.6382], ["Si", 0.833, 0.1644, 0.6395], ["C", 0.1647, 0.6656, 0.6238], ["C", 0.3317, 0.0007, 0.6234], ["C", 0.1662, 0.1655, 0.6241], ["C", 0.3305, 0.4992, 0.6242], ["C", 0.498, 0.8338, 0.6256], ["C", 0.4995, 0.3352, 0.6259], ["C", 0.6666, 0.6675, 0.6248], ["C", 0.833, 0.0007, 0.623], ["C", 0.667, 0.1681, 0.6253], ["C", 0.8337, 0.5001, 0.6235], ["C", 0.9986, 0.8327, 0.623], ["C", 0.0008, 0.3335, 0.6261], ["Si", 0.1661, 0.666, 0.5799], ["Si", 0.333, 0.0004, 0.5798], ["Si", 0.1668, 0.1666, 0.5801], ["Si", 0.3325, 0.4995, 0.5803], ["Si", 0.4995, 0.8334, 0.5806], ["Si", 0.4999, 0.3337, 0.5808], ["Si", 0.6667, 0.6667, 0.5804], ["Si", 0.8332, 0.0002, 0.5797], ["Si", 0.6669, 0.167, 0.5806], ["Si", 0.8335, 0.4999, 0.5799], ["Si", 0.9995, 0.8331, 0.5795], ["Si", 0.0003, 0.3334, 0.5809], ["C", 0.1667, 0.5, 0.5655], ["C", 0.3333, 0.8333, 0.5655], ["C", 0.1667, 1.0, 0.5655], ["C", 0.3333, 0.3333, 0.5655], ["C", 0.5, 0.6667, 0.5655], ["C", 0.5, 0.1667, 0.5655], ["C", 0.6667, 0.5, 0.5655], ["C", 0.8333, 0.8333, 0.5655], ["C", 0.6667, 1.0, 0.5655], ["C", 0.8333, 0.3333, 0.5655], ["C", 0.0, 0.6667, 0.5655], ["C", 0.0, 0.1667, 0.5655], ["Si", 0.1667, 0.5, 0.5214], ["Si", 0.3333, 0.8333, 0.5214], ["Si", 0.1667, 1.0, 0.5214], ["Si", 0.3333, 0.3333, 0.5214], ["Si", 0.5, 0.6667, 0.5214], ["Si", 0.5, 0.1667, 0.5214], ["Si", 0.6667, 0.5, 0.5214], ["Si", 0.8333, 0.8333, 0.5214], ["Si", 0.6667, 1.0, 0.5214], ["Si", 0.8333, 0.3333, 0.5214], ["Si", 0.0, 0.6667, 0.5214], ["Si", 0.0, 0.1667, 0.5214], ["C", 0.1667, 0.6667, 0.5067], ["C", 0.3333, 0.0, 0.5067], ["C", 0.1667, 0.1667, 0.5067], ["C", 0.3333, 0.5, 0.5067], ["C", 0.5, 0.8333, 0.5067], ["C", 0.5, 0.3333, 0.5067], ["C", 0.6667, 0.6667, 0.5067], ["C", 0.8333, 0.0, 0.5067], ["C", 0.6667, 0.1667, 0.5067], ["C", 0.8333, 0.5, 0.5067], ["C", 0.0, 0.8333, 0.5067], ["C", 0.0, 0.3333, 0.5067], ["Si", 0.1667, 0.6667, 0.4627], ["Si", 0.3333, 0.0, 0.4627], ["Si", 0.1667, 0.1667, 0.4627], ["Si", 0.3333, 0.5, 0.4627], ["Si", 0.5, 0.8333, 0.4627], ["Si", 0.5, 0.3333, 0.4627], ["Si", 0.6667, 0.6667, 0.4627], ["Si", 0.8333, 0.0, 0.4627], ["Si", 0.6667, 0.1667, 0.4627], ["Si", 0.8333, 0.5, 0.4627], ["Si", 0.0, 0.8333, 0.4627], ["Si", 0.0, 0.3333, 0.4627], ["C", 1.0, 0.5, 0.4481], ["C", 0.1667, 0.8333, 0.4481], ["C", 0.0, 0.0, 0.4481], ["C", 0.1667, 0.3333, 0.4481], ["C", 0.3333, 0.6667, 0.4481], ["C", 0.3333, 0.1667, 0.4481], ["C", 0.5, 0.5, 0.4481], ["C", 0.6667, 0.8333, 0.4481], ["C", 0.5, 1.0, 0.4481], ["C", 0.6667, 0.3333, 0.4481], ["C", 0.8333, 0.6667, 0.4481], ["C", 0.8333, 0.1667, 0.4481], ["Si", 1.0, 0.5, 0.404], ["Si", 0.1667, 0.8333, 0.404], ["Si", 0.0, 0.0, 0.404], ["Si", 0.1667, 0.3333, 0.404], ["Si", 0.3333, 0.6667, 0.404], ["Si", 0.3333, 0.1667, 0.404], ["Si", 0.5, 0.5, 0.404], ["Si", 0.6667, 0.8333, 0.404], ["Si", 0.5, 1.0, 0.404], ["Si", 0.6667, 0.3333, 0.404], ["Si", 0.8333, 0.6667, 0.404], ["Si", 0.8333, 0.1667, 0.404], ["C", 0.1667, 0.6667, 0.3893], ["C", 0.3333, 0.0, 0.3893], ["C", 0.1667, 0.1667, 0.3893], ["C", 0.3333, 0.5, 0.3893], ["C", 0.5, 0.8333, 0.3893], ["C", 0.5, 0.3333, 0.3893], ["C", 0.6667, 0.6667, 0.3893], ["C", 0.8333, 0.0, 0.3893], ["C", 0.6667, 0.1667, 0.3893], ["C", 0.8333, 0.5, 0.3893], ["C", 0.0, 0.8333, 0.3893], ["C", 0.0, 0.3333, 0.3893], ["H", 0.1667, 0.6667, 0.3643], ["H", 0.3333, 0.0, 0.3643], ["H", 0.1667, 0.1667, 0.3643], ["H", 0.3333, 0.5, 0.3643], ["H", 0.5, 0.8333, 0.3643], ["H", 0.5, 0.3333, 0.3643], ["H", 0.6667, 0.6667, 0.3643], ["H", 0.8333, 0.0, 0.3643], ["H", 0.6667, 0.1667, 0.3643], ["H", 0.8333, 0.5, 0.3643], ["H", 0.0, 0.8333, 0.3643], ["H", 0.0, 0.3333, 0.3643], ["Si", 0.0051, 0.502, 0.0016], ["Si", 0.1668, 0.8372, 0.9991], ["Si", 0.0011, 0.9988, 0.999], ["Si", 0.1652, 0.3315, 0.0006], ["Si", 0.3334, 0.6662, 0.0015], ["Si", 0.3376, 0.1689, 0.9995], ["Si", 0.4921, 0.4971, 0.9991], ["Si", 0.6663, 0.8342, 0.0005], ["Si", 0.5003, 0.9987, 0.0007], ["Si", 0.6694, 0.3347, 0.9999], ["Si", 0.8303, 0.6695, 0.9981], ["Si", 0.8363, 0.1701, 0.9999], ["C", 0.168, 0.6709, 0.0147], ["C", 0.3346, 0.0009, 0.0144], ["C", 0.1683, 0.1661, 0.0143], ["C", 0.3299, 0.4985, 0.0155], ["C", 0.501, 0.8335, 0.0154], ["C", 0.5032, 0.3357, 0.014], ["C", 0.6628, 0.6652, 0.0137], ["C", 0.8343, 0.0009, 0.0139], ["C", 0.6671, 0.1671, 0.0143], ["C", 0.8354, 0.5031, 0.0132], ["C", 0.9984, 0.8321, 0.0141], ["C", 0.0014, 0.3343, 0.0157], ["Si", 0.1668, 0.6677, 0.0587], ["Si", 0.3333, 0.0001, 0.0584], ["Si", 0.1669, 0.1662, 0.0583], ["Si", 0.3325, 0.4995, 0.059], ["Si", 0.5003, 0.8332, 0.059], ["Si", 0.5005, 0.3337, 0.0583], ["Si", 0.6657, 0.6661, 0.0581], ["Si", 0.8337, 0.0002, 0.0583], ["Si", 0.6666, 0.1666, 0.0585], ["Si", 0.8335, 0.501, 0.0582], ["Si", 0.9995, 0.8329, 0.0581], ["Si", 0.0004, 0.3333, 0.0591], ["C", 0.1667, 0.5, 0.0732], ["C", 0.3333, 0.8333, 0.0732], ["C", 0.1667, 1.0, 0.0732], ["C", 0.3333, 0.3333, 0.0732], ["C", 0.5, 0.6667, 0.0732], ["C", 0.5, 0.1667, 0.0732], ["C", 0.6667, 0.5, 0.0732], ["C", 0.8333, 0.8333, 0.0732], ["C", 0.6667, 1.0, 0.0732], ["C", 0.8333, 0.3333, 0.0732], ["C", 0.0, 0.6667, 0.0732], ["C", 0.0, 0.1667, 0.0732], ["Si", 0.1667, 0.5, 0.1174], ["Si", 0.3333, 0.8333, 0.1174], ["Si", 0.1667, 1.0, 0.1174], ["Si", 0.3333, 0.3333, 0.1174], ["Si", 0.5, 0.6667, 0.1174], ["Si", 0.5, 0.1667, 0.1174], ["Si", 0.6667, 0.5, 0.1174], ["Si", 0.8333, 0.8333, 0.1174], ["Si", 0.6667, 1.0, 0.1174], ["Si", 0.8333, 0.3333, 0.1174], ["Si", 0.0, 0.6667, 0.1174], ["Si", 0.0, 0.1667, 0.1174], ["C", 0.1667, 0.6667, 0.1321], ["C", 0.3333, 0.0, 0.1321], ["C", 0.1667, 0.1667, 0.1321], ["C", 0.3333, 0.5, 0.1321], ["C", 0.5, 0.8333, 0.1321], ["C", 0.5, 0.3333, 0.1321], ["C", 0.6667, 0.6667, 0.1321], ["C", 0.8333, 0.0, 0.1321], ["C", 0.6667, 0.1667, 0.1321], ["C", 0.8333, 0.5, 0.1321], ["C", 0.0, 0.8333, 0.1321], ["C", 0.0, 0.3333, 0.1321], ["Si", 0.1667, 0.6667, 0.1761], ["Si", 0.3333, 0.0, 0.1761], ["Si", 0.1667, 0.1667, 0.1761], ["Si", 0.3333, 0.5, 0.1761], ["Si", 0.5, 0.8333, 0.1761], ["Si", 0.5, 0.3333, 0.1761], ["Si", 0.6667, 0.6667, 0.1761], ["Si", 0.8333, 0.0, 0.1761], ["Si", 0.6667, 0.1667, 0.1761], ["Si", 0.8333, 0.5, 0.1761], ["Si", 0.0, 0.8333, 0.1761], ["Si", 0.0, 0.3333, 0.1761], ["C", 1.0, 0.5, 0.1906], ["C", 0.1667, 0.8333, 0.1906], ["C", 0.0, 0.0, 0.1906], ["C", 0.1667, 0.3333, 0.1906], ["C", 0.3333, 0.6667, 0.1906], ["C", 0.3333, 0.1667, 0.1906], ["C", 0.5, 0.5, 0.1906], ["C", 0.6667, 0.8333, 0.1906], ["C", 0.5, 1.0, 0.1906], ["C", 0.6667, 0.3333, 0.1906], ["C", 0.8333, 0.6667, 0.1906], ["C", 0.8333, 0.1667, 0.1906], ["Si", 1.0, 0.5, 0.2347], ["Si", 0.1667, 0.8333, 0.2347], ["Si", 0.0, 0.0, 0.2347], ["Si", 0.1667, 0.3333, 0.2347], ["Si", 0.3333, 0.6667, 0.2347], ["Si", 0.3333, 0.1667, 0.2347], ["Si", 0.5, 0.5, 0.2347], ["Si", 0.6667, 0.8333, 0.2347], ["Si", 0.5, 1.0, 0.2347], ["Si", 0.6667, 0.3333, 0.2347], ["Si", 0.8333, 0.6667, 0.2347], ["Si", 0.8333, 0.1667, 0.2347], ["C", 0.1667, 0.6667, 0.2494], ["C", 0.3333, 0.0, 0.2494], ["C", 0.1667, 0.1667, 0.2494], ["C", 0.3333, 0.5, 0.2494], ["C", 0.5, 0.8333, 0.2494], ["C", 0.5, 0.3333, 0.2494], ["C", 0.6667, 0.6667, 0.2494], ["C", 0.8333, 0.0, 0.2494], ["C", 0.6667, 0.1667, 0.2494], ["C", 0.8333, 0.5, 0.2494], ["C", 0.0, 0.8333, 0.2494], ["C", 0.0, 0.3333, 0.2494], ["H", 0.1667, 0.6667, 0.2744], ["H", 0.3333, 0.0, 0.2744], ["H", 0.1667, 0.1667, 0.2744], ["H", 0.3333, 0.5, 0.2744], ["H", 0.5, 0.8333, 0.2744], ["H", 0.5, 0.3333, 0.2744], ["H", 0.6667, 0.6667, 0.2744], ["H", 0.8333, 0.0, 0.2744], ["H", 0.6667, 0.1667, 0.2744], ["H", 0.8333, 0.5, 0.2744], ["H", 0.0, 0.8333, 0.2744], ["H", 0.0, 0.3333, 0.2744], ["O", 0.6522, 0.5363, 0.7363], ["Ti", 0.4074, 0.942, 0.8813], ["O", 0.8364, 0.1477, 0.6775], ["Ti", 0.3802, 0.554, 0.7069], ["O", 0.156, 0.0037, 0.8007], ["Ti", 0.2014, 0.2052, 0.7115], ["N", 0.2458, 0.4954, 0.9061], ["O", 0.8465, 0.8232, 0.7219], ["N", 0.4769, 0.3752, 0.9076], ["O", 0.5777, 0.1064, 0.8574], ["O", 0.4819, 0.0177, 0.6765], ["O", 0.1831, 0.3195, 0.6784], ["Ti", 0.819, 0.4189, 0.7809], ["O", 0.312, 0.5938, 0.8038], ["O", 0.3264, 0.1579, 0.6779], ["N", 0.3724, 0.0655, 0.9063], ["Ti", 0.7628, 0.7749, 0.9297], ["Ti", 0.0066, 0.8406, 0.7033], ["N", 0.1392, 0.3404, 0.8415], ["O", 0.7307, 0.9649, 0.7401], ["O", 0.1704, 0.8541, 0.9609], ["O", 0.7938, 0.3213, 0.8233], ["N", 0.8538, 0.1935, 0.9602], ["O", 0.3763, 0.1934, 0.8361], ["O", 0.2105, 0.5792, 0.7354], ["O", 0.4935, 0.058, 0.7982], ["O", 0.8725, 0.6039, 0.7848], ["O", 0.9582, 0.7601, 0.8408], ["Ta", 0.4822, 0.3853, 0.7634], ["O", 0.0545, 0.0443, 0.8519], ["O", 0.4855, 0.5222, 0.6772], ["N", 0.1702, 0.7711, 0.7905], ["O", 0.5191, 0.6906, 0.7303], ["O", 0.3246, 0.3185, 0.791], ["Ta", 0.587, 0.2688, 0.8312], ["O", 0.8235, 0.4005, 0.7378], ["O", 0.8699, 0.8607, 0.7799], ["O", 0.4572, 0.4808, 0.9622], ["O", 0.6582, 0.8358, 0.9613], ["O", 0.8345, 0.1107, 0.8466], ["Ta", 0.2487, 0.5369, 0.8619], ["O", 0.8131, 0.6794, 0.9601], ["O", 0.8505, 0.6656, 0.6763], ["O", 0.6483, 0.4326, 0.8551], ["N", 0.5817, 0.9432, 0.9016], ["O", 0.3076, 0.6514, 0.6774], ["Ti", 0.1828, 0.6041, 0.7794], ["O", 0.8029, 0.1555, 0.781], ["Ti", 0.9942, 0.7912, 0.7983], ["Ti", 0.6822, 0.7104, 0.7499], ["Ti", 0.9892, 0.1312, 0.9327], ["O", 0.0147, 0.44, 0.7904], ["O", 0.4021, 0.2173, 0.7359], ["Ti", 0.1935, 0.6189, 0.9322], ["O", 0.568, 0.8564, 0.7912], ["O", 0.8094, 0.6897, 0.8901], ["N", 0.1658, 0.1778, 0.9137], ["Ta", 0.8819, 0.8832, 0.8652], ["O", 0.5655, 0.5979, 0.7864], ["N", 0.851, 0.9604, 0.9037], ["N", 0.0161, 0.1289, 0.7297], ["O", 0.0167, 0.5003, 0.9628], ["Ta", 0.8544, 0.3438, 0.9356], ["O", 0.2804, 0.9026, 0.8493], ["O", 0.9631, 0.5427, 0.9109], ["O", 0.1574, 0.3217, 0.9622], ["O", 0.0806, 0.8506, 0.8998], ["Ti", 0.9509, 0.2666, 0.8195], ["O", 0.6832, 0.3342, 0.9608], ["Ti", 0.297, 0.9529, 0.8095], ["O", 0.306, 0.8527, 0.7249], ["O", 0.9964, 0.5119, 0.6783], ["Ti", 0.9073, 0.0481, 0.765], ["Ta", 0.3869, 0.0473, 0.7114], ["O", 0.9896, 0.9873, 0.6754], ["Ti", 0.1751, 0.6838, 0.7065], ["N", 0.0067, 0.998, 0.9587], ["Ta", 0.1985, 0.1979, 0.8248], ["Ti", 0.3088, 0.3721, 0.9309], ["Ti", 0.9992, 0.6778, 0.8805], ["Ta", 0.1904, 0.0153, 0.9316], ["O", 0.6855, 0.2494, 0.9074], ["O", 0.0301, 0.1647, 0.7976], ["O", 0.415, 0.7421, 0.8523], ["Ti", 0.8324, 0.4958, 0.7028], ["O", 0.5515, 0.0881, 0.7362], ["O", 0.7072, 0.8018, 0.8419], ["O", 0.4482, 0.5285, 0.8521], ["O", 0.1716, 0.9987, 0.7207], ["O", 0.0077, 0.6811, 0.7228], ["Ta", 0.7337, 0.1111, 0.8834], ["Ti", 0.578, 0.5309, 0.8818], ["O", 0.321, 0.3924, 0.7313], ["O", 0.6901, 0.3593, 0.6776], ["Ti", 0.6152, 0.0316, 0.77], ["O", 0.6848, 0.8546, 0.6765], ["N", 0.3326, 0.6707, 0.9614], ["Ti", 0.5042, 0.2337, 0.928], ["O", 0.1585, 0.8272, 0.6749], ["N", 0.3487, 0.1709, 0.9592], ["O", 0.3115, 0.7835, 0.9106], ["O", 0.1129, 0.6001, 0.8605], ["Ta", 0.521, 0.7074, 0.8197], ["O", 0.5882, 0.6773, 0.9116], ["Ti", 0.4969, 0.8394, 0.9385], ["O", 0.9196, 0.255, 0.9038], ["O", 0.5047, 0.9858, 0.9622], ["N", 0.6072, 0.3431, 0.7878], ["Ti", 0.8271, 0.9993, 0.701]]}, "definitions": "The barrier for holes is the channel's valence edge less the insulator's, and that for electrons is the insulator's conduction edge less the channel's. By our own rule, the glass's valence edge passes over one filled level for every 20 anions, which in oxides usually puts it 0.2 to 0.7 eV under the highest, and with nitrogen can put it further. Its conduction edge passes over up to as many empty levels that are spread over fewer than ten atoms.", "run_times": ["r²SCAN and HSE06 on the channel's crystal (8 atoms): 8 s on 16 vCPUs (Intel Xeon).", "melt, quench and vibrations of the glass with PET-MAD, 6 runs (109 atoms): 1,966 to 2,389 s each on 4 vCPUs (AMD EPYC).", "r²SCAN relaxation of the glass in the DFT code, 6 runs (109 atoms): 270 to 823 s each on 16 vCPUs (AMD EPYC).", "levels of the glass in the DFT code, once with HSE06 and twice with dielectric-dependent PBE0, 6 runs (109 atoms): 324 to 640 s each on 16 vCPUs (AMD EPYC, Intel Xeon).", "melt and quench of the insulator on the channel with PET-MAD, 10 runs (277 atoms): 812 to 1,460 s each on 16 vCPUs (AMD EPYC, Intel Xeon).", "r²SCAN relaxation of the stack in the DFT code, 10 runs (373 atoms): 227 to 1,441 s each on 16 vCPUs (AMD EPYC, Intel Xeon)."]}